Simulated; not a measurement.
{"formula": "Mg4Se3S", "space_group": "Pmn2_1", "property": "relaxed structure and formation energy", "method": {"name": "r²SCAN+rVV10", "program": "dft", "known_error": "On compounds with a large volume per atom in our tests, it missed measured formation enthalpies by 0.06 eV per atom and volumes by 1.7% on average. Its competing phases and elements may have used one too. Put on one zero, their energies agreed within 0.13 meV per atom in nine of ten, but about one magnetic run in fifty ended in another state."}, "notes": ["A learned potential took the relaxation's first steps, and DFT finished it. No distortion of lower symmetry was looked for, except any that an order of spins or orbitals brings, so the crystal may be unstable against one.", "The hull is built from a list of measured and predicted phases of these elements, in the same method. Most of those were relaxed by a learned potential and then loosely by DFT, which in a few left the potential's cell as it was.", "A label such as Mg1 counts that element's sites, in the structure's order.", "The formation energy is relative to hcp Mg, trigonal Se and orthorhombic S₈.", "The gap in r²SCAN+rVV10 is typically 20 to 30% too narrow, by our tests."], "caution": "Some of these results are doubtful; see the notes after them.", "structure": {"cell": {"a": 8.323, "b": 7.207, "c": 6.699}, "sites": [["Mg", "2a", 0, 0.1541, 0], ["Mg", "2a", 0, 0.8302, 0.4823], ["Mg", "4b", 0.2429, 0.6712, 0.0006], ["Se", "2a", 0, 0.163, 0.6161], ["Se", "4b", 0.2492, 0.3322, 0.1167], ["S", "2a", 0, 0.8316, 0.1162]], "relaxed_in": "r²SCAN+rVV10", "before_relaxation": {"source": "a calculated one from the Alexandria database", "space_group": "Pmn2_1", "cell": {"a": 8.422, "b": 7.287, "c": 6.756}, "sites": [["Mg", "2a", 0, 0.154, 0], ["Mg", "2a", 0, 0.8302, 0.4815], ["Mg", "4b", 0.2428, 0.6712, 0.0004], ["Se", "2a", 0, 0.163, 0.615], ["Se", "4b", 0.2492, 0.332, 0.1154], ["S", "2a", 0, 0.8313, 0.1149]]}}, "values": {"formation_energy_eV_per_atom": -1.501, "energy_above_hull_meV_per_atom": 29, "cohesive_energy_eV_per_atom": 3.81, "band_gap_eV": 3.49, "gap_is_direct": true, "least_direct_gap_eV": 3.49, "density_g_per_cm3": 3.03, "volume_Å3_per_atom": 25.11, "magnetic_order": "none", "dimensions_of_bonding": 3, "is_polar": true, "nearest_neighbours_Å": {"Mg–S": 2.45, "Mg–Se": 2.56}, "neighbours": {"Mg1": "1 S at 2.45 Å and 3 Se (2 at 2.56 and 1 at 2.57 Å) [MgSSe₃ tetrahedron]", "Mg2": "1 S at 2.45 Å and 3 Se at 2.56 Å [MgSSe₃ tetrahedron]", "Mg3": "1 S at 2.45 Å and 3 Se (1 at 2.56 and 2 at 2.57 Å) [MgSSe₃ tetrahedron]", "Se1": "4 Mg (1 at 2.56 and 3 at 2.57 Å)", "Se2": "4 Mg (3 at 2.56 and 1 at 2.57 Å)", "S": "4 Mg at 2.45 Å"}, "shortest_distances_of_other_pairs_Å": {"Mg–Mg": 3.98}, "lowest_mixture_of_other_formulas": [{"formula": "MgSe", "space_group": "Fm-3m", "share_of_atoms": 0.75, "formation_energy_eV_per_atom": -1.473, "structure_is_from": "the Materials Project"}, {"formula": "MgS", "space_group": "Fm-3m", "share_of_atoms": 0.25, "formation_energy_eV_per_atom": -1.699, "structure_is_from": "the Materials Project"}], "energy_above_that_mixture_meV_per_atom": 29}, "notes_on_the_results": {"notes": ["Through its 3 Se and 1 S, each Mg shares corners with 12 Mg (Mg–S/Se–Mg 108 to 113°).", "Learned potentials relaxed some other structures of this formula and put them higher, and DFT didn't calculate them, so one may still be lower. The nearest is in space group R3m, and is estimated to lie about 10 meV per atom higher.", "The relaxed crystal is itself among the listed phases, one from Alexandria.", "No moments survive from a start with parallel spins.", "The band gap is direct, at Γ."]}, "run_times": {"relaxation_and_ground_state": ["The learned potential PET-MAD, first guess at the structure, which DFT may not use (16 atoms): 10 s on 4 vCPUs (AMD EPYC).", "r²SCAN+rVV10 single point, 2 runs (16 atoms): 24 s (24 k-points, spin-polarised) and 28 s (96 k-points) on 4 vCPUs (AMD EPYC).", "r²SCAN+rVV10 relaxation (16 atoms, 24 k-points, 4 steps): 6 s on 16 vCPUs (AMD EPYC).", "r²SCAN+rVV10 single point with band energies (16 atoms, 24 k-points, bands at 72 k-points): 20 s on 16 vCPUs (AMD EPYC).", "r²SCAN+rVV10 single point with band energies, 2 runs (16 atoms, 24 k-points): 13 s (bands at 5 k-points) and 18 s (bands at 9 k-points) on 4 vCPUs (AMD EPYC).", "Together these used 13 vCPU-minutes."]}}